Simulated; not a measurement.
{"formula": "CsErS2", "space_group": "P6_3/mmc", "property": "barrier to an ion's migration", "of": {"ion": "S", "charge": -2, "mechanism": "vacancy", "path": "the easiest"}, "method": {"name": "HSE06 in a supercell, on paths from nudged elastic bands in the learned potential PET-OMat", "program": "Our DFT code, with UPET 0.3.1 and ASE 3.30 for the paths", "known_error": "In our tests on 21 barriers of charged defects in insulators, nearly all of them vacancies, HSE06 missed the measured one by 0.16 eV on average and was too low in 17, where r²SCAN missed by 0.13 eV."}, "notes": ["The barrier is the least energy, above the lowest form of one isolated vacancy, at which the hops that were found join into an endless path. The energy to make the vacancy, its binding to other defects, and zero-point motion are left out.", "The potential's own figures come from structures that the learned potential PET-OMat relaxed and DFT didn't. The potential was trained on PBE, and has no notion of charge.", "HSE06 samples the supercell's whole zone with one special k-point.", "The search follows a limited number of forms and hops, and can miss a lower path.", "Fixed settings of the search for hops, unless a run says otherwise: BFGS relaxes the defect's forms to 0.015 eV/Å or for 150 steps, whichever comes first. Each hop is first relaxed halfway along, in up to 5 of the roomiest ways past the atoms in between. Only hops that may bear on a barrier, and a few more, get a band, by one of those ways. Another way gets one only if its middle lies below that band's top, so a lower way can be missed. A band starts with 5 to 9 images between its ends, and has springs of 1 eV/Å² and the improved tangent. FIRE moves it to 0.3 eV/Å or for 25 steps, and then, with its top image climbing and looser limits for the others, to 0.04 eV/Å or for 80 steps. A band that passes a resting place is split there. A top image that hasn't settled is then moved on its own, by BFGS. A hop is given up if its ends relax to other places, if over 0.12 eV/Å is left on its top image, or if an atom jumps over 2.2 Å between images. In a larger cell BFGS relaxes each form and saddle to 0.01 eV/Å or for 110 steps, with a saddle kept from moving along its unstable mode, or along its band if none is found. It counts as lost there if its fastest atom's distance to one of its 4 nearest neighbours changes by over 0.3 Å. Any band still running 120 minutes into the search is stopped, and so is any relaxation at 180 minutes.", "Fixed settings of the denser bands in PET-OMat: up to 12 hops that still have no saddle, and may decide the easiest path or the barrier that was asked for, get such bands from two starts, and keep the lower. Those have 7 to 35 images between their ends, whatever number the run has set, and springs of 5 eV/Å². FIRE moves them whole for up to 250 steps, and only then do their top images climb, by BFGS. They are given up 220 minutes into the search, and in this potential the search's other two limits on time are 180 minutes longer than usual.", "Fixed settings of DFT's correction of a hop: it takes up to 10 quasi-Newton steps, which start from the potential's force constants and move no atom over 0.2 Å. They end once the next is predicted to change the energy by under 0.02 eV, or 0.06 after the last that is allowed, and that change is added. A saddle whose first forces reach 0.15 eV/Å (rms) is also tested by a step off it, if any step is left. HSE06 takes its own such steps after the semilocal functional's, from that one's geometry and force constants wherever it has settled the cell.", "The remaining notes are on the crystal's structure and ground state.", "Er is calculated as trivalent, with its 4f electrons held in the core, so their moment and levels are left out. Its PAW file is pslibrary's, regenerated with an added f projector that was set by agreement with VASP.", "The gap in r²SCAN+rVV10 is usually too narrow, but the 4f levels that are left out, above all Pr's and Tb's, can really lie inside a wide gap, and make the real one narrower still."], "caution": "Some of these results are doubtful; see the notes after them.", "structure": {"cell": {"a": 4.014, "c": 15.987}, "sites": [["Cs", "2c", "1/3", "2/3", 0.25], ["Er", "2a", 0, 0, 0], ["S", "4f", "1/3", "2/3", 0.5909]], "relaxed_in": "r²SCAN+rVV10", "starting_structure": "a calculated one from the Open Quantum Materials Database"}, "values": {"barrier_eV": 1.3, "path_crosses_the_crystal": "in the ab plane", "hops_calculated_in_DFT": [{"between": "two S sites", "length_Å": 3.72, "direction": "along ⟨2 −2 1⟩", "saddle_above_the_lowest_form_eV": 1.3}, {"between": "two S sites", "length_Å": 4.01, "direction": "along a", "saddle_above_the_lowest_form_eV": 1.7}], "neighbours_of_the_moving_ion": {"at_the_limiting_saddle": "2 Er at 2.48 Å, 2 more Er at 3.48 Å and 4 S at 3.48 Å", "nearest_other_atom_there": "Cs at 4.14 Å", "nearest_Er_there_had_they_not_moved": "2.01 Å", "nearest_Er_when_it_is_on_its_lattice_site": "3 at 2.74 Å"}, "by_the_learned_potential_alone": {"barrier_without_size_correction_eV": 1.36, "energies_along_the_limiting_hop_without_size_correction_eV": [0.02, 0.23, 0.7, 1.16, 1.36, 1.11, 0.63, 0.18, 0.0], "limiting_hop_bows_by_Å": 0.0}}, "ground_state": {"method": "r²SCAN+rVV10", "program": "our DFT code", "energy_above_hull_meV_per_atom": 0, "magnetic_order_without_4f_moments": "none"}, "notes_on_the_results": {"notes": ["The supercell has 72 atoms and repeats every 12.0 Å, with the crystal's lattice held. The vacancy is made by removing S²⁻, against a uniform background charge, so no polaron goes with it. The lattice is r²SCAN+rVV10's, and HSE06's own could give another barrier. Nothing is added to HSE06 for the dispersion forces that the ground state's method has. The potential has no notion of charge, so its own energies may be those of another charge.", "The barrier isn't corrected for the strain between the defect and its periodic copies, which is often worth 0.1 eV. The potential's correction, from a cell of 216 atoms (20.0 Å), wasn't applied, since its energies shift there against each other by up to 0.24 eV, which for an anion's vacancy may come from a change of its charge in the potential, and not from strain. With the larger cell's energies, the potential's own barrier would go from 1.36 to 1.30 eV. No elastic band was run there, and its forms and saddles were only relaxed again, so one of them may have turned into another.", "For comparison, r²SCAN+rVV10 by our DFT code puts the limiting saddle 1.35 eV above the same form of the vacancy, in the same supercell, where HSE06 has 1.30.", "On the vacancy and the saddle as r²SCAN+rVV10 had relaxed them, HSE06 found forces of 0.03 and 0.02 eV/Å (rms), for which the change from relaxing, under 0.02 eV, was only estimated.", "Of 4 candidate hops, the potential has a finished band for each. With no correction for the cell's size, it has the limiting hop's top at 1.36 eV. The lowest hops that this calculation left to the potential are one of 5.09 Å along c, with its top at 3.76 eV; one of 5.47 Å, at 6.02 eV by a path that bows 2.1 Å.", "HSE06's barrier was sought only for the easiest path. In the semilocal functional, the easiest path takes 1.35 eV, and joining hops into one network in all three directions takes 3.68 eV with a size correction, by a calculation that rests partly on structures which only the potential relaxed.", "To the potential this lattice is squeezed, with a mean pressure of 1.4 GPa, which can shift its own values.", "In the supercell the potential has 1.36 eV for the saddle that limits its own easiest path, and on the same structures, with no atom moved, a second potential, MACE-MPA-0, has 1.47 eV."]}, "run_times": {"this_property": ["Our DFT code, HSE06 single point, 4 runs: from 34 s (8 atoms, 50 k-points) to 15 min (71 atoms, 1 k-point, charged cell) on 16 vCPUs, summing to 32 min.", "Our DFT code, r²SCAN+rVV10 single point (8 atoms, 50 k-points): 7 s on 4 vCPUs (Intel Xeon).", "Our DFT code, r²SCAN+rVV10 single point, 7 runs (71 atoms, 1 k-point, charged cell): 8 to 15 s each on 16 vCPUs (AMD EPYC), summing to 78 s.", "The learned potential PET-OMat, relaxations and nudged elastic bands for a vacancy's hops, then single points of the smaller cell in MACE-MPA-0 (71 atoms, at least 4 paths, minima and saddles relaxed again with 215 atoms): 2.7 min on 16 vCPUs (Intel Xeon).", "The learned potential PET-OMat, finite-difference Hessian to precondition DFT's steps, 3 runs (71 atoms): 38 to 49 s each on 4 vCPUs (AMD EPYC), summing to 2.2 min.", "Together these used 9.6 vCPU-hours."]}}